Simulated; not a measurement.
{"formula": "C28H28Br2N2O12", "space_group": "P-1", "property": "electric field gradients and quadrupole couplings", "method": {"name": "r²SCAN+rVV10", "program": "dft", "known_error": "In our tests on 74 crystals, 83 quadrupole couplings of various elements lay typically 10% from the measured ones, and within 25% four times in five, though small ones can be far off."}, "notes": ["The gradients are for atoms at rest. Vzz is the tensor's principal value of largest size. A coupling is the size of eQVzz/h, for the isotope's tabulated quadrupole moment Q (Stone, IAEA, INDC(NDS)-0833, 2021). A site's number counts its element's sites in the structure's order.", "Our tests had no ²H, and no ¹⁴N in a molecule. Where water or a CH₃, NH₃ or NH₄ group turns, a measured coupling is an average, and can be far smaller.", "The remaining notes are on the crystal's structure and ground state.", "In a crystal of molecules, the gap in r²SCAN+rVV10 was typically 35 to 45% narrower than by G₀W₀ in our tests."], "caution": "Some of these results are doubtful; see the notes after them.", "structure": {"cell": {"a": 6.655, "b": 8.31, "c": 13.493, "alpha": 73.98, "beta": 85.97, "gamma": 76.23}, "sites": [["C", "2i", -0.027, 0.3319, 0.1988], ["C", "2i", 0.0491, 0.7051, 0.696], ["C", "2i", 0.048, 0.4462, 0.9719], ["C", "2i", 0.0739, 0.4963, 0.8607], ["C", "2i", 0.1464, 0.3676, 0.8096], ["C", "2i", 0.1652, 0.4117, 0.7038], ["C", "2i", 0.2296, 0.7794, 0.3797], ["C", "2i", 0.2904, 0.8103, 0.193], ["C", "2i", 0.2982, 0.6998, 0.292], ["C", "2i", 0.3181, 0.8746, 0.0028], ["C", "2i", 0.3356, 0.7488, 0.1062], ["C", "2i", 0.3593, 0.5228, 0.3025], ["C", "2i", 0.3958, 0.5717, 0.1194], ["C", "2i", 0.4106, 0.4589, 0.217], ["H", "2i", -0.0184, 0.1657, 0.3545], ["H", "2i", 0.0253, 0.2269, 0.1635], ["H", "2i", 0.1103, 0.3108, 0.0084], ["H", "2i", 0.1287, 0.6131, 0.57], ["H", "2i", 0.0964, 0.1138, 0.5432], ["H", "2i", 0.1872, 0.2335, 0.8527], ["H", "2i", 0.2168, 0.3177, 0.6603], ["H", "2i", 0.2453, 0.9479, 0.1832], ["H", "2i", 0.2472, 0.9762, 0.4965], ["H", "2i", 0.316, -0.0161, 0.678], ["H", "2i", 0.3699, 0.8886, 0.8568], ["H", "2i", 0.4285, 0.5199, 0.0536], ["H", "2i", 0.46, 0.3215, 0.227], ["H", "2i", 0.5123, 0.0252, 0.7066], ["O", "2i", 0.1093, 0.7114, 0.4455], ["O", "2i", 0.21, 0.0119, 0.56], ["O", "2i", 0.2556, 0.029, 0.9909], ["O", "2i", 0.2882, 0.9133, 0.3778], ["O", "2i", 0.3764, 0.8016, 0.9264], ["O", "2i", 0.3841, -0.0061, 0.7378], ["N", "2i", 0.1166, 0.5774, 0.6502], ["Br", "2i", 0.3853, 0.3561, 0.4321]], "relaxed_in": "r²SCAN+rVV10", "starting_structure": "a measured one from the Crystallography Open Database"}, "values": {"sites": {"C1": {"Vzz_1e21_V_per_m2": 2.71, "asymmetry": 0.06}, "C2": {"Vzz_1e21_V_per_m2": -3.67, "asymmetry": 0.78}, "C3": {"Vzz_1e21_V_per_m2": 3.25, "asymmetry": 0.45}, "C4": {"Vzz_1e21_V_per_m2": 3.89, "asymmetry": 0.15}, "C5": {"Vzz_1e21_V_per_m2": 3.33, "asymmetry": 0.32}, "C6": {"Vzz_1e21_V_per_m2": -3.45, "asymmetry": 0.83}, "C7": {"Vzz_1e21_V_per_m2": 3.63, "asymmetry": 0.17}, "C8": {"Vzz_1e21_V_per_m2": 3.28, "asymmetry": 0.11}, "C9": {"Vzz_1e21_V_per_m2": 2.23, "asymmetry": 0.25}, "C10": {"Vzz_1e21_V_per_m2": 3.51, "asymmetry": 0.85}, "C11": {"Vzz_1e21_V_per_m2": 2.22, "asymmetry": 0.58}, "C12": {"Vzz_1e21_V_per_m2": -3.42, "asymmetry": 0.34}, "C13": {"Vzz_1e21_V_per_m2": 3.43, "asymmetry": 0.06}, "C14": {"Vzz_1e21_V_per_m2": 2.74, "asymmetry": 0.29}, "H1": {"Vzz_1e21_V_per_m2": 2.66, "asymmetry": 0.11, "isotope": "2H", "quadrupole_coupling_size_MHz": 0.184, "highest_NQR_line_MHz": 0.143}, "H2": {"Vzz_1e21_V_per_m2": 2.89, "asymmetry": 0.07, "isotope": "2H", "quadrupole_coupling_size_MHz": 0.2, "highest_NQR_line_MHz": 0.153}, "H3": {"Vzz_1e21_V_per_m2": 2.71, "asymmetry": 0.08, "isotope": "2H", "quadrupole_coupling_size_MHz": 0.188, "highest_NQR_line_MHz": 0.144}, "H4": {"Vzz_1e21_V_per_m2": 2.32, "asymmetry": 0.15, "isotope": "2H", "quadrupole_coupling_size_MHz": 0.16, "highest_NQR_line_MHz": 0.126}, "H5": {"Vzz_1e21_V_per_m2": 3.58, "asymmetry": 0.13, "isotope": "2H", "quadrupole_coupling_size_MHz": 0.247, "highest_NQR_line_MHz": 0.194}, "H6": {"Vzz_1e21_V_per_m2": 2.65, "asymmetry": 0.06, "isotope": "2H", "quadrupole_coupling_size_MHz": 0.183, "highest_NQR_line_MHz": 0.14}, "H7": {"Vzz_1e21_V_per_m2": 2.79, "asymmetry": 0.07, "isotope": "2H", "quadrupole_coupling_size_MHz": 0.193, "highest_NQR_line_MHz": 0.148}, "H8": {"Vzz_1e21_V_per_m2": 2.89, "asymmetry": 0.03, "isotope": "2H", "quadrupole_coupling_size_MHz": 0.2, "highest_NQR_line_MHz": 0.152}, "H9": {"Vzz_1e21_V_per_m2": 3.44, "asymmetry": 0.13, "isotope": "2H", "quadrupole_coupling_size_MHz": 0.237, "highest_NQR_line_MHz": 0.186}, "H10": {"Vzz_1e21_V_per_m2": 3.26, "asymmetry": 0.12, "isotope": "2H", "quadrupole_coupling_size_MHz": 0.225, "highest_NQR_line_MHz": 0.176}, "H11": {"Vzz_1e21_V_per_m2": 2.34, "asymmetry": 0.1, "isotope": "2H", "quadrupole_coupling_size_MHz": 0.162, "highest_NQR_line_MHz": 0.125}, "H12": {"Vzz_1e21_V_per_m2": 3.01, "asymmetry": 0.03, "isotope": "2H", "quadrupole_coupling_size_MHz": 0.208, "highest_NQR_line_MHz": 0.158}, "H13": {"Vzz_1e21_V_per_m2": 2.78, "asymmetry": 0.06, "isotope": "2H", "quadrupole_coupling_size_MHz": 0.192, "highest_NQR_line_MHz": 0.147}, "H14": {"Vzz_1e21_V_per_m2": 3.3, "asymmetry": 0.13, "isotope": "2H", "quadrupole_coupling_size_MHz": 0.228, "highest_NQR_line_MHz": 0.178}, "O1": {"Vzz_1e21_V_per_m2": -13.3, "asymmetry": 0.55, "isotope": "17O", "quadrupole_coupling_size_MHz": 8.21, "highest_NQR_line_MHz": 2.34}, "O2": {"Vzz_1e21_V_per_m2": -13.9, "asymmetry": 0.76, "isotope": "17O", "quadrupole_coupling_size_MHz": 8.58, "highest_NQR_line_MHz": 2.36}, "O3": {"Vzz_1e21_V_per_m2": -14.3, "asymmetry": 0.13, "isotope": "17O", "quadrupole_coupling_size_MHz": 8.86, "highest_NQR_line_MHz": 2.65}, "O4": {"Vzz_1e21_V_per_m2": -12.2, "asymmetry": 0.52, "isotope": "17O", "quadrupole_coupling_size_MHz": 7.55, "highest_NQR_line_MHz": 2.16}, "O5": {"Vzz_1e21_V_per_m2": 12.8, "asymmetry": 0.18, "isotope": "17O", "quadrupole_coupling_size_MHz": 7.94, "highest_NQR_line_MHz": 2.37}, "O6": {"Vzz_1e21_V_per_m2": -13.3, "asymmetry": 0.68, "isotope": "17O", "quadrupole_coupling_size_MHz": 8.21, "highest_NQR_line_MHz": 2.29}, "N": {"Vzz_1e21_V_per_m2": 2.12, "asymmetry": 0.32, "isotope": "14N", "quadrupole_coupling_size_MHz": 1.05, "highest_NQR_line_MHz": 0.871}, "Br": {"Vzz_1e21_V_per_m2": 76.9, "asymmetry": 0.16, "Vzz_axis": "towards a neighbouring C", "isotope": "79Br", "quadrupole_coupling_size_MHz": 574, "highest_NQR_line_MHz": 288}}}, "ground_state": {"method": "r²SCAN+rVV10", "program": "dft", "energy_above_hull_meV_per_atom": 202, "magnetic_order": "none"}, "notes_on_the_results": {"notes": ["By Löwdin's projections, Br's p orbital along the axis of Vzz holds 1.18 electrons, and the two across it 1.93 each on average. These counts move charge from anions to cations, so they compare only between sites with like neighbours, and to about 0.03 electron. In our tests such counts followed large changes of a gradient, but not always those of about 10%.", "Where the asymmetry is near 1, Vzz's sign and axis say little.", "The remaining notes are on the crystal's structure and ground state.", "Its volume ends 8% smaller than in the measured structure from which it began. The calculation leaves out thermal and zero-point expansion."]}, "run_times": {"this_property": ["r²SCAN+rVV10 single point with electric field gradients (72 atoms, 64 k-points): 81 s on 16 vCPUs (Intel Xeon).", "r²SCAN+rVV10 single point (72 atoms, 64 k-points): 90 s on 16 vCPUs (Intel Xeon).", "Together these used 46 vCPU-minutes."]}}